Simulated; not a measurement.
{"formula": "Tl2UGeSe4", "space_group": "P2/m", "property": "Bader charges", "method": {"name": "r²SCAN+rVV10, with Bader's analysis of the density", "program": "our DFT code", "known_error": "In our tests on over 100 crystals, our DFT code's and VASP's mean charges of an element differed by 0.01 e in the median, and by about 0.3 e at most, in perchlorates, where our DFT code's match a calculation with all the electrons."}, "notes": ["Sites are numbered by element in the order of the structure's list, and are given only where an element's atoms differ by 0.05 e or more.", "A Bader charge is not an oxidation state: in a salt it's usually smaller, and in an alloy it also counts how the atoms share the space.", "Our own script averages the atoms' charges, and gives any maximum of the density on a bond between two like atoms of a non-metal or metalloid to those atoms.", "The values leave out spin–orbit coupling.", "The remaining notes are on the crystal's structure and ground state.", "A partly filled 5f shell has several states in r²SCAN, and a calculation can end in one that is up to 0.1 eV per atom above the lowest, with another gap and another ranking of the magnetic orders.", "The ground state's moments on uranium are the spins alone, without the orbital moments that spin–orbit coupling brings. The real moments on uranium, and their order, may be quite different, or they may vanish.", "r²SCAN puts the filled 5f levels of uranium too high and the empty ones too low, so the real gap may be much wider than r²SCAN's.", "The ground state's two gaps alone don't show whether spin–orbit coupling has inverted the bands.", "With spin–orbit coupling a gap in r²SCAN+rVV10 is usually too narrow, unless the bands are inverted, so it needn't be nearer the real one than the gap without.", "r²SCAN+rVV10 can choose the wrong magnetic order, or give one to a crystal that really has none."], "structure": {"cell": {"a": 7.151, "b": 4.177, "c": 7.892, "beta": 107.31}, "sites": [["Tl", "1a", 0, 0, 0], ["Tl", "1e", 0.5, 0.5, 0], ["U", "1f", 0, 0.5, 0.5], ["Ge", "1g", 0.5, 0, 0.5], ["Se", "2m", 0.2361, 0, 0.7046], ["Se", "2n", 0.2619, 0.5, 0.2995]], "relaxed_in": "r²SCAN+rVV10", "starting_structure": "a calculated one from the Alexandria database"}, "values": {"mean_charges_e": {"Tl": 0.55, "U": 1.93, "Ge": 0.76, "Se": -0.95}, "charges_of_unlike_sites_e": {"Se1": -1.0, "Se2": -0.89}, "mean_basin_volumes_Å3": {"Tl": 30.6, "U": 21.1, "Ge": 18.7, "Se": 31.0}}, "ground_state": {"method": "r²SCAN+rVV10", "program": "our DFT code", "energy_above_hull_meV_per_atom": 27, "magnetic_order": "antiferromagnetic"}, "run_times": {"this_property": ["Our DFT code, r²SCAN+rVV10 single point with Bader charges (16 atoms, 100 k-points, spin-polarised): 47 s on 16 vCPUs (AMD EPYC)."]}}